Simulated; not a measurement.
{"material": "amorphous Ge₀.₉Tb₀.₁O₁.₉₅ on GaN", "family": "amorphous insulators on GaN and silicon carbide", "design": {"channel": "GaN", "host": "Ge", "guest": "Tb", "share": 0.1, "nitrogen": 0}, "what": "one periodic stack of amorphous Ge₀.₉Tb₀.₁O₁.₉₅ and GaN(0001), with two interfaces", "formula": "Ga120Tb4Ge36H18N120O87", "method": "Quenched from the melt with the learned potential PET-MAD, and partly relaxed in r²SCAN (our DFT code) with the channel's inner planes held. The barriers use this stack's line-up, HSE06 edges for the channel, and dielectric-dependent PBE0 edges for the vibrating glass. The channel is two mirrored halves, whose backs are capped with hydrogen and face each other across a gap.", "check_against_measurements": {"summary": "Barriers for holes were compared with 18 photoemission values from three groups, mostly of simple oxides on GaN. A change of insulator within one group's values was 0.63 eV off, against 1.03 eV for predicting no change, but among the metal oxides alone it was hardly better than predicting no change. Barriers for electrons failed the same check (1.6 eV off, no better than no change), and oxynitrides, the interface's own dipole and the other properties are unchecked.", "properties": {"barrier for holes": {"bar": "missed, with an error in a change of 0.63 eV, where 0.5 was allowed and predicting no change gives 1.03", "least_change_taken_as_resolved": "0.65 eV"}}, "failed": {"barrier for electrons": "an error in a change of 1.63 eV, against a bar of 0.50 and 1.60 for predicting no change"}}, "known_limit": "Against 12 measured cases on GaN and SiC, ten of this method's conduction edges were within about 0.8 eV, as often high as low. MgO's was about 3 eV too low, and that of an oxide of Al and Ti 1.5 eV too high. So a change in the barrier for electrons between insulators was no better than predicting none. Where our DFT code holds a lanthanide's 4f shell in the core, it uses pslibrary's PAW files with an added f projector. That projector was set by agreement with VASP, so a repeat in VASP isn't wholly independent.", "caveats": ["The learned potential treated Tb as Y. DFT has Tb with its 4f shell in the core, so the edges leave out any 4f levels.", "By our own rule, a cell is partly crystallised if its cations' strongest Bragg peak is over half a perfect crystal's. Glassy ones have 0.15 to 0.4 of it, and some lie between.", "The hybrid's gaps of these glasses can miss those of real films by about 2 eV either way. Silica's is 9.9 eV against a measured 8.9 (Afanas'ev and Stesmans, 2000), and MgO's barriers on GaN are 2.3 eV for holes and 0.1 for electrons, against a measured 1.2 and 2.8 (Supardan and colleagues, 2019)."], "quench_ps": 13.8, "partly_crystallised": false, "strongest_bragg_peak_of_the_cations": 0.261, "barriers_ev": {"electrons": 1.24, "holes": 2.077}, "r2scan_gap_at_one_k_point_ev": 2.356, "largest_force_left_ev_angstrom": 0.152, "structure_from_learned_potential": {"lattice_angstrom": [[9.567, 5.524, 0.0], [-9.567, 5.524, 0.0], [0.0, 0.0, 48.246]], "sites_fractional": [["Ga", 0.0043, 0.5013, 0.5819], ["Ga", 0.1661, 0.8315, 0.582], ["Ga", 0.9975, 0.9972, 0.5852], ["Ga", 0.1606, 0.3273, 0.5813], ["Ga", 0.3347, 0.6651, 0.5787], ["Ga", 0.3278, 0.1602, 0.5811], ["Ga", 0.5012, 0.4975, 0.5799], ["Ga", 0.6642, 0.8303, 0.5795], ["Ga", 0.5028, 0.9981, 0.5826], ["Ga", 0.6621, 0.3272, 0.5801], ["Ga", 0.8336, 0.6652, 0.5808], ["Ga", 0.8367, 0.1711, 0.5819], ["N", 0.166, 0.6649, 0.5674], ["N", 0.3358, 0.9961, 0.5688], ["N", 0.161, 0.1609, 0.5685], ["N", 0.3306, 0.4941, 0.5684], ["N", 0.5007, 0.8337, 0.5672], ["N", 0.4952, 0.3268, 0.5674], ["N", 0.6666, 0.6643, 0.5666], ["N", 0.8337, 0.002, 0.5694], ["N", 0.6666, 0.1635, 0.568], ["N", 0.8337, 0.4964, 0.5695], ["N", 0.0008, 0.8342, 0.5687], ["N", 0.9987, 0.3358, 0.5675], ["Ga", 0.1659, 0.6665, 0.5275], ["Ga", 0.334, 0.9991, 0.5283], ["Ga", 0.1652, 0.1651, 0.5282], ["Ga", 0.3326, 0.4985, 0.5277], ["Ga", 0.5005, 0.8343, 0.5272], ["Ga", 0.4989, 0.3319, 0.5274], ["Ga", 0.6668, 0.6664, 0.5271], ["Ga", 0.8347, 0.001, 0.5285], ["Ga", 0.6666, 0.1656, 0.5279], ["Ga", 0.8339, 0.4997, 0.5282], ["Ga", 0.0006, 0.8346, 0.5284], ["Ga", 0.9996, 0.3339, 0.5276], ["N", 0.0, 0.5, 0.5145], ["N", 0.1667, 0.8333, 0.5145], ["N", 0.0, 0.0, 0.5145], ["N", 0.1667, 0.3333, 0.5145], ["N", 0.3333, 0.6667, 0.5145], ["N", 0.3333, 0.1667, 0.5145], ["N", 0.5, 0.5, 0.5145], ["N", 0.6667, 0.8333, 0.5145], ["N", 0.5, 0.0, 0.5145], ["N", 0.6667, 0.3333, 0.5145], ["N", 0.8333, 0.6667, 0.5145], ["N", 0.8333, 0.1667, 0.5145], ["Ga", 0.0, 0.5, 0.4739], ["Ga", 0.1667, 0.8333, 0.4739], ["Ga", 0.0, 0.0, 0.4739], ["Ga", 0.1667, 0.3333, 0.4739], ["Ga", 0.3333, 0.6667, 0.4739], ["Ga", 0.3333, 0.1667, 0.4739], ["Ga", 0.5, 0.5, 0.4739], ["Ga", 0.6667, 0.8333, 0.4739], ["Ga", 0.5, 0.0, 0.4739], ["Ga", 0.6667, 0.3333, 0.4739], ["Ga", 0.8333, 0.6667, 0.4739], ["Ga", 0.8333, 0.1667, 0.4739], ["N", 0.1667, 0.6667, 0.4606], ["N", 0.3333, 1.0, 0.4606], ["N", 0.1667, 0.1667, 0.4606], ["N", 0.3333, 0.5, 0.4606], ["N", 0.5, 0.8333, 0.4606], ["N", 0.5, 0.3333, 0.4606], ["N", 0.6667, 0.6667, 0.4606], ["N", 0.8333, 1.0, 0.4606], ["N", 0.6667, 0.1667, 0.4606], ["N", 0.8333, 0.5, 0.4606], ["N", 0.0, 0.8333, 0.4606], ["N", 1.0, 0.3333, 0.4606], ["Ga", 0.1667, 0.6667, 0.4201], ["Ga", 0.3333, 1.0, 0.4201], ["Ga", 0.1667, 0.1667, 0.4201], ["Ga", 0.3333, 0.5, 0.4201], ["Ga", 0.5, 0.8333, 0.4201], ["Ga", 0.5, 0.3333, 0.4201], ["Ga", 0.6667, 0.6667, 0.4201], ["Ga", 0.8333, 1.0, 0.4201], ["Ga", 0.6667, 0.1667, 0.4201], ["Ga", 0.8333, 0.5, 0.4201], ["Ga", 0.0, 0.8333, 0.4201], ["Ga", 1.0, 0.3333, 0.4201], ["N", 0.0, 0.5, 0.4068], ["N", 0.1667, 0.8333, 0.4068], ["N", 0.0, 0.0, 0.4068], ["N", 0.1667, 0.3333, 0.4068], ["N", 0.3333, 0.6667, 0.4068], ["N", 0.3333, 0.1667, 0.4068], ["N", 0.5, 0.5, 0.4068], ["N", 0.6667, 0.8333, 0.4068], ["N", 0.5, 0.0, 0.4068], ["N", 0.6667, 0.3333, 0.4068], ["N", 0.8333, 0.6667, 0.4068], ["N", 0.8333, 0.1667, 0.4068], ["Ga", 0.0, 0.5, 0.3662], ["Ga", 0.1667, 0.8333, 0.3662], ["Ga", 0.0, 0.0, 0.3662], ["Ga", 0.1667, 0.3333, 0.3662], ["Ga", 0.3333, 0.6667, 0.3662], ["Ga", 0.3333, 0.1667, 0.3662], ["Ga", 0.5, 0.5, 0.3662], ["Ga", 0.6667, 0.8333, 0.3662], ["Ga", 0.5, 0.0, 0.3662], ["Ga", 0.6667, 0.3333, 0.3662], ["Ga", 0.8333, 0.6667, 0.3662], ["Ga", 0.8333, 0.1667, 0.3662], ["N", 0.1667, 0.6667, 0.353], ["N", 0.3333, 1.0, 0.353], ["N", 0.1667, 0.1667, 0.353], ["N", 0.3333, 0.5, 0.353], ["N", 0.5, 0.8333, 0.353], ["N", 0.5, 0.3333, 0.353], ["N", 0.6667, 0.6667, 0.353], ["N", 0.8333, 1.0, 0.353], ["N", 0.6667, 0.1667, 0.353], ["N", 0.8333, 0.5, 0.353], ["N", 0.0, 0.8333, 0.353], ["N", 1.0, 0.3333, 0.353], ["H", 0.3333, 1.0, 0.3318], ["H", 0.1667, 0.1667, 0.3318], ["H", 0.3333, 0.5, 0.3318], ["H", 0.5, 0.8333, 0.3318], ["H", 0.6667, 0.6667, 0.3318], ["H", 0.6667, 0.1667, 0.3318], ["H", 0.8333, 0.5, 0.3318], ["H", 0.0, 0.8333, 0.3318], ["H", 1.0, 0.3333, 0.3318], ["Ga", 0.003, 0.5034, 0.0013], ["Ga", 0.1623, 0.8331, 0.0012], ["Ga", 0.0063, 0.9991, 0.0015], ["Ga", 0.1689, 0.3334, 0.0015], ["Ga", 0.3335, 0.6653, 0.0008], ["Ga", 0.3334, 0.1686, 0.9999], ["Ga", 0.4997, 0.4991, 0.0004], ["Ga", 0.665, 0.8287, 0.9986], ["Ga", 0.4915, 0.9913, 0.997], ["Ga", 0.6663, 0.3343, 0.9996], ["Ga", 0.8357, 0.6662, 0.0015], ["Ga", 0.8369, 0.1715, 0.9984], ["N", 0.1684, 0.6684, 0.0144], ["N", 0.3317, 0.0007, 0.0126], ["N", 0.1693, 0.17, 0.0148], ["N", 0.3339, 0.4991, 0.0137], ["N", 0.5022, 0.8333, 0.0131], ["N", 0.5032, 0.3361, 0.014], ["N", 0.6662, 0.6647, 0.0132], ["N", 0.835, 0.0012, 0.0104], ["N", 0.6637, 0.161, 0.0107], ["N", 0.8336, 0.4985, 0.0143], ["N", 0.9991, 0.8317, 0.0155], ["N", 0.0018, 0.3335, 0.0134], ["Ga", 0.167, 0.6669, 0.0541], ["Ga", 0.3336, 0.0003, 0.0532], ["Ga", 0.1678, 0.1673, 0.0544], ["Ga", 0.3337, 0.5001, 0.054], ["Ga", 0.5005, 0.834, 0.0532], ["Ga", 0.5009, 0.334, 0.0538], ["Ga", 0.6665, 0.6663, 0.0536], ["Ga", 0.8333, 0.0002, 0.0528], ["Ga", 0.6656, 0.1653, 0.0524], ["Ga", 0.8331, 0.4997, 0.054], ["Ga", 0.0003, 0.8328, 0.0548], ["Ga", 0.0002, 0.3333, 0.0539], ["N", 0.0, 0.5, 0.0671], ["N", 0.1667, 0.8333, 0.0671], ["N", 0.0, 0.0, 0.0671], ["N", 0.1667, 0.3333, 0.0671], ["N", 0.3333, 0.6667, 0.0671], ["N", 0.3333, 0.1667, 0.0671], ["N", 0.5, 0.5, 0.0671], ["N", 0.6667, 0.8333, 0.0671], ["N", 0.5, 0.0, 0.0671], ["N", 0.6667, 0.3333, 0.0671], ["N", 0.8333, 0.6667, 0.0671], ["N", 0.8333, 0.1667, 0.0671], ["Ga", 0.0, 0.5, 0.1077], ["Ga", 0.1667, 0.8333, 0.1077], ["Ga", 0.0, 0.0, 0.1077], ["Ga", 0.1667, 0.3333, 0.1077], ["Ga", 0.3333, 0.6667, 0.1077], ["Ga", 0.3333, 0.1667, 0.1077], ["Ga", 0.5, 0.5, 0.1077], ["Ga", 0.6667, 0.8333, 0.1077], ["Ga", 0.5, 0.0, 0.1077], ["Ga", 0.6667, 0.3333, 0.1077], ["Ga", 0.8333, 0.6667, 0.1077], ["Ga", 0.8333, 0.1667, 0.1077], ["N", 0.1667, 0.6667, 0.1209], ["N", 0.3333, 1.0, 0.1209], ["N", 0.1667, 0.1667, 0.1209], ["N", 0.3333, 0.5, 0.1209], ["N", 0.5, 0.8333, 0.1209], ["N", 0.5, 0.3333, 0.1209], ["N", 0.6667, 0.6667, 0.1209], ["N", 0.8333, 1.0, 0.1209], ["N", 0.6667, 0.1667, 0.1209], ["N", 0.8333, 0.5, 0.1209], ["N", 0.0, 0.8333, 0.1209], ["N", 1.0, 0.3333, 0.1209], ["Ga", 0.1667, 0.6667, 0.1615], ["Ga", 0.3333, 1.0, 0.1615], ["Ga", 0.1667, 0.1667, 0.1615], ["Ga", 0.3333, 0.5, 0.1615], ["Ga", 0.5, 0.8333, 0.1615], ["Ga", 0.5, 0.3333, 0.1615], ["Ga", 0.6667, 0.6667, 0.1615], ["Ga", 0.8333, 1.0, 0.1615], ["Ga", 0.6667, 0.1667, 0.1615], ["Ga", 0.8333, 0.5, 0.1615], ["Ga", 0.0, 0.8333, 0.1615], ["Ga", 1.0, 0.3333, 0.1615], ["N", 0.0, 0.5, 0.1748], ["N", 0.1667, 0.8333, 0.1748], ["N", 0.0, 0.0, 0.1748], ["N", 0.1667, 0.3333, 0.1748], ["N", 0.3333, 0.6667, 0.1748], ["N", 0.3333, 0.1667, 0.1748], ["N", 0.5, 0.5, 0.1748], ["N", 0.6667, 0.8333, 0.1748], ["N", 0.5, 0.0, 0.1748], ["N", 0.6667, 0.3333, 0.1748], ["N", 0.8333, 0.6667, 0.1748], ["N", 0.8333, 0.1667, 0.1748], ["Ga", 0.0, 0.5, 0.2153], ["Ga", 0.1667, 0.8333, 0.2153], ["Ga", 0.0, 0.0, 0.2153], ["Ga", 0.1667, 0.3333, 0.2153], ["Ga", 0.3333, 0.6667, 0.2153], ["Ga", 0.3333, 0.1667, 0.2153], ["Ga", 0.5, 0.5, 0.2153], ["Ga", 0.6667, 0.8333, 0.2153], ["Ga", 0.5, 0.0, 0.2153], ["Ga", 0.6667, 0.3333, 0.2153], ["Ga", 0.8333, 0.6667, 0.2153], ["Ga", 0.8333, 0.1667, 0.2153], ["N", 0.1667, 0.6667, 0.2286], ["N", 0.3333, 1.0, 0.2286], ["N", 0.1667, 0.1667, 0.2286], ["N", 0.3333, 0.5, 0.2286], ["N", 0.5, 0.8333, 0.2286], ["N", 0.5, 0.3333, 0.2286], ["N", 0.6667, 0.6667, 0.2286], ["N", 0.8333, 1.0, 0.2286], ["N", 0.6667, 0.1667, 0.2286], ["N", 0.8333, 0.5, 0.2286], ["N", 0.0, 0.8333, 0.2286], ["N", 1.0, 0.3333, 0.2286], ["H", 0.3333, 1.0, 0.2497], ["H", 0.1667, 0.1667, 0.2497], ["H", 0.3333, 0.5, 0.2497], ["H", 0.5, 0.8333, 0.2497], ["H", 0.6667, 0.6667, 0.2497], ["H", 0.6667, 0.1667, 0.2497], ["H", 0.8333, 0.5, 0.2497], ["H", 0.0, 0.8333, 0.2497], ["H", 1.0, 0.3333, 0.2497], ["O", 0.3429, 0.6835, 0.6163], ["O", 0.4285, 0.1798, 0.7176], ["O", 0.6812, 0.1099, 0.7787], ["O", 0.6874, 0.4888, 0.6628], ["O", 0.4063, 0.3986, 0.91], ["Ge", 0.8008, 0.7983, 0.6314], ["O", 0.6267, 0.5452, 0.7148], ["O", 0.7098, 0.0024, 0.6596], ["O", 0.3863, 0.225, 0.9642], ["O", 0.1465, 0.8003, 0.8471], ["O", 0.7298, 0.7611, 0.6662], ["Ge", 0.5385, 0.9909, 0.8463], ["O", 0.1479, 0.7938, 0.6191], ["O", 0.0306, 0.9793, 0.806], ["Ge", 0.1989, 0.0137, 0.7942], ["O", 0.0813, 0.3939, 0.7423], ["Ge", 0.2652, 0.1231, 0.6513], ["Ge", 0.3049, 0.0167, 0.7069], ["Ge", 0.5688, 0.6644, 0.9393], ["O", 0.5318, 0.2541, 0.7856], ["Ge", 0.5699, 0.3926, 0.6363], ["O", 0.655, 0.2163, 0.6677], ["O", 0.1767, 0.4119, 0.8563], ["O", 0.1486, 0.7889, 0.9627], ["O", 0.7397, 0.5255, 0.7608], ["O", 0.3113, 0.0786, 0.8226], ["O", 0.3463, 0.8971, 0.722], ["O", 0.973, 0.1279, 0.763], ["Ge", 0.6525, 0.221, 0.8006], ["Tb", 0.497, 0.7747, 0.652], ["O", 0.2988, 0.3708, 0.7081], ["O", 0.9483, 0.9546, 0.6225], ["Tb", 0.2237, 0.2659, 0.8794], ["Ge", 0.3396, 0.3225, 0.9442], ["O", 0.6418, 0.5378, 0.8122], ["O", 0.0265, 0.8598, 0.9185], ["Ge", 0.0707, 0.0177, 0.9343], ["O", 0.2153, 0.1736, 0.922], ["O", 0.6206, 0.2906, 0.6179], ["Ge", 0.5108, 0.7503, 0.8778], ["O", 0.0898, 0.2692, 0.6163], ["O", 0.8131, 0.6581, 0.6185], ["O", 0.5062, 0.4812, 0.6173], ["Ge", 0.0236, 0.252, 0.9382], ["Tb", 0.165, 0.5678, 0.8876], ["O", 0.947, 0.0732, 0.9306], ["O", 0.5151, 0.8267, 0.7593], ["O", 0.495, 0.8893, 0.8155], ["O", 0.2422, 0.131, 0.7679], ["O", 0.4079, 0.9889, 0.8669], ["Ge", 0.1081, 0.7239, 0.8142], ["Ge", 0.0412, 0.3568, 0.6401], ["Ge", 0.5675, 0.4966, 0.8901], ["Ge", 0.6289, 0.5893, 0.6797], ["O", 0.1045, 0.3578, 0.9099], ["Ge", 0.5131, 0.5248, 0.8339], ["O", 0.6816, 0.4408, 0.8789], ["O", 0.3523, 0.683, 0.8622], ["O", 0.3226, 0.6565, 0.9632], ["Ge", 0.2554, 0.9815, 0.8537], ["O", 0.5896, 0.6456, 0.8645], ["O", 0.8044, 0.3861, 0.803], ["Ge", 0.6783, 0.1282, 0.6395], ["O", 0.8554, 0.6957, 0.9644], ["O", 0.5728, 0.8511, 0.7016], ["O", 0.6457, 0.1625, 0.835], ["Ge", 0.7966, 0.2873, 0.6914], ["O", 0.4794, 0.7062, 0.9134], ["O", 0.8806, 0.2367, 0.9591], ["O", 0.97, 0.515, 0.8678], ["O", 0.8139, 0.3192, 0.9122], ["Ge", 0.7804, 0.5269, 0.7964], ["Ge", 0.2128, 0.4839, 0.8235], ["Ge", 0.9883, 0.7232, 0.9421], ["O", 0.5369, 0.9961, 0.6212], ["O", 0.3905, 0.5401, 0.8143], ["Ge", 0.9593, 0.8801, 0.7211], ["O", 0.8021, 0.4112, 0.7142], ["Tb", 0.433, 0.2959, 0.7523], ["O", 0.1369, 0.9775, 0.7176], ["O", 0.4695, 0.5035, 0.9604], ["O", 0.4438, 0.3912, 0.8593], ["Ge", 0.6094, 0.934, 0.7871], ["O", 0.6649, 0.6171, 0.9169], ["O", 0.8329, 0.2198, 0.6197], ["O", 0.053, 0.5115, 0.6224], ["O", 0.2719, 0.1006, 0.6166], ["O", 0.4628, 0.5586, 0.6703], ["O", 0.8949, 0.8495, 0.7549], ["O", 0.3275, 0.6382, 0.7209], ["O", 0.747, 0.9038, 0.7955], ["Ge", 0.7844, 0.5511, 0.7258], ["O", 0.2061, 0.4515, 0.6576], ["Ge", 0.4409, 0.8148, 0.7271], ["O", 0.6536, 0.8043, 0.9609], ["Ge", 0.105, 0.2974, 0.7697], ["O", 0.1664, 0.1892, 0.6664], ["O", 0.912, 0.7071, 0.7108], ["Ge", 0.2551, 0.4675, 0.7303], ["O", 0.2913, 0.7398, 0.6649], ["O", 0.9317, 0.6697, 0.8079], ["O", 0.2946, 0.3985, 0.761], ["O", 0.652, 0.8008, 0.6173], ["O", 0.4403, 0.9492, 0.9602], ["Ge", 0.2982, 0.3747, 0.6712], ["Ge", 0.3068, 0.7903, 0.9473], ["O", 0.9439, 0.3311, 0.671], ["Ge", 0.9131, 0.969, 0.7809], ["O", 0.103, 0.3295, 0.8045], ["Ge", 0.7473, 0.9944, 0.6953], ["O", 0.8824, 0.9633, 0.703], ["O", 0.1822, 0.0604, 0.8721], ["O", 0.2909, 0.0039, 0.6703], ["O", 0.1619, 0.6003, 0.8111], ["O", 0.1778, 0.3171, 0.9615], ["O", 0.6884, 0.3479, 0.962], ["O", 0.7729, 0.145, 0.7122], ["O", 0.2354, 0.7442, 0.9151], ["O", 0.9093, 0.57, 0.9217], ["Ge", 0.8391, 0.4621, 0.8909], ["O", 0.9969, 0.5065, 0.9633], ["Ge", 0.8424, 0.3839, 0.9466], ["Ge", 0.2023, 0.688, 0.6343], ["O", 0.4169, 0.3004, 0.6585], ["O", 0.189, 0.8505, 0.7878], ["O", 0.6211, 0.9247, 0.8684], ["O", 0.0934, 0.0017, 0.9692]]}, "structure_after_r2scan": {"lattice_angstrom": [[9.567, 5.524, 0.0], [-9.567, 5.524, 0.0], [0.0, 0.0, 48.246]], "sites_fractional": [["Ga", 0.0047, 0.501, 0.5824], ["Ga", 0.1648, 0.8318, 0.5815], ["Ga", 0.9969, 0.9977, 0.5842], ["Ga", 0.162, 0.3294, 0.5817], ["Ga", 0.3354, 0.6669, 0.5791], ["Ga", 0.3281, 0.1614, 0.5823], ["Ga", 0.5015, 0.4971, 0.5804], ["Ga", 0.6644, 0.8306, 0.5799], ["Ga", 0.5027, 0.9987, 0.5831], ["Ga", 0.662, 0.3272, 0.5803], ["Ga", 0.8335, 0.6663, 0.5808], ["Ga", 0.8348, 0.1705, 0.5817], ["N", 0.1658, 0.6649, 0.5676], ["N", 0.3354, 0.9977, 0.5694], ["N", 0.1624, 0.1625, 0.5691], ["N", 0.332, 0.4962, 0.5688], ["N", 0.5014, 0.8349, 0.5675], ["N", 0.4952, 0.3268, 0.5676], ["N", 0.6658, 0.6644, 0.5669], ["N", 0.8332, 0.002, 0.5691], ["N", 0.6655, 0.1636, 0.5679], ["N", 0.8342, 0.4969, 0.5699], ["N", 0.0004, 0.8347, 0.5682], ["N", 0.9993, 0.3356, 0.5679], ["Ga", 0.1659, 0.6664, 0.5275], ["Ga", 0.3342, 0.9998, 0.5285], ["Ga", 0.1657, 0.1655, 0.5284], ["Ga", 0.3329, 0.4989, 0.5279], ["Ga", 0.5007, 0.8346, 0.5274], ["Ga", 0.4987, 0.332, 0.5276], ["Ga", 0.6666, 0.6664, 0.5272], ["Ga", 0.8342, 0.0008, 0.5283], ["Ga", 0.6663, 0.1655, 0.5278], ["Ga", 0.8341, 0.4998, 0.5283], ["Ga", 0.0004, 0.8345, 0.5281], ["Ga", 0.9998, 0.3339, 0.5277], ["N", 0.0, 0.5, 0.5145], ["N", 0.1667, 0.8333, 0.5145], ["N", 0.0, 0.0, 0.5145], ["N", 0.1667, 0.3333, 0.5145], ["N", 0.3333, 0.6667, 0.5145], ["N", 0.3333, 0.1667, 0.5145], ["N", 0.5, 0.5, 0.5145], ["N", 0.6667, 0.8333, 0.5145], ["N", 0.5, 0.0, 0.5145], ["N", 0.6667, 0.3333, 0.5145], ["N", 0.8333, 0.6667, 0.5145], ["N", 0.8333, 0.1667, 0.5145], ["Ga", 0.0, 0.5, 0.4739], ["Ga", 0.1667, 0.8333, 0.4739], ["Ga", 0.0, 0.0, 0.4739], ["Ga", 0.1667, 0.3333, 0.4739], ["Ga", 0.3333, 0.6667, 0.4739], ["Ga", 0.3333, 0.1667, 0.4739], ["Ga", 0.5, 0.5, 0.4739], ["Ga", 0.6667, 0.8333, 0.4739], ["Ga", 0.5, 0.0, 0.4739], ["Ga", 0.6667, 0.3333, 0.4739], ["Ga", 0.8333, 0.6667, 0.4739], ["Ga", 0.8333, 0.1667, 0.4739], ["N", 0.1667, 0.6667, 0.4606], ["N", 0.3333, 1.0, 0.4606], ["N", 0.1667, 0.1667, 0.4606], ["N", 0.3333, 0.5, 0.4606], ["N", 0.5, 0.8333, 0.4606], ["N", 0.5, 0.3333, 0.4606], ["N", 0.6667, 0.6667, 0.4606], ["N", 0.8333, 1.0, 0.4606], ["N", 0.6667, 0.1667, 0.4606], ["N", 0.8333, 0.5, 0.4606], ["N", 0.0, 0.8333, 0.4606], ["N", 1.0, 0.3333, 0.4606], ["Ga", 0.1667, 0.6667, 0.4201], ["Ga", 0.3333, 1.0, 0.4201], ["Ga", 0.1667, 0.1667, 0.4201], ["Ga", 0.3333, 0.5, 0.4201], ["Ga", 0.5, 0.8333, 0.4201], ["Ga", 0.5, 0.3333, 0.4201], ["Ga", 0.6667, 0.6667, 0.4201], ["Ga", 0.8333, 1.0, 0.4201], ["Ga", 0.6667, 0.1667, 0.4201], ["Ga", 0.8333, 0.5, 0.4201], ["Ga", 0.0, 0.8333, 0.4201], ["Ga", 1.0, 0.3333, 0.4201], ["N", 0.0, 0.5, 0.4068], ["N", 0.1667, 0.8333, 0.4068], ["N", 0.0, 0.0, 0.4068], ["N", 0.1667, 0.3333, 0.4068], ["N", 0.3333, 0.6667, 0.4068], ["N", 0.3333, 0.1667, 0.4068], ["N", 0.5, 0.5, 0.4068], ["N", 0.6667, 0.8333, 0.4068], ["N", 0.5, 0.0, 0.4068], ["N", 0.6667, 0.3333, 0.4068], ["N", 0.8333, 0.6667, 0.4068], ["N", 0.8333, 0.1667, 0.4068], ["Ga", 0.0, 0.5, 0.3662], ["Ga", 0.1667, 0.8333, 0.3662], ["Ga", 0.0, 0.0, 0.3662], ["Ga", 0.1667, 0.3333, 0.3662], ["Ga", 0.3333, 0.6667, 0.3662], ["Ga", 0.3333, 0.1667, 0.3662], ["Ga", 0.5, 0.5, 0.3662], ["Ga", 0.6667, 0.8333, 0.3662], ["Ga", 0.5, 0.0, 0.3662], ["Ga", 0.6667, 0.3333, 0.3662], ["Ga", 0.8333, 0.6667, 0.3662], ["Ga", 0.8333, 0.1667, 0.3662], ["N", 0.1667, 0.6667, 0.353], ["N", 0.3333, 1.0, 0.353], ["N", 0.1667, 0.1667, 0.353], ["N", 0.3333, 0.5, 0.353], ["N", 0.5, 0.8333, 0.353], ["N", 0.5, 0.3333, 0.353], ["N", 0.6667, 0.6667, 0.353], ["N", 0.8333, 1.0, 0.353], ["N", 0.6667, 0.1667, 0.353], ["N", 0.8333, 0.5, 0.353], ["N", 0.0, 0.8333, 0.353], ["N", 1.0, 0.3333, 0.353], ["H", 0.3333, 1.0, 0.3318], ["H", 0.1667, 0.1667, 0.3318], ["H", 0.3333, 0.5, 0.3318], ["H", 0.5, 0.8333, 0.3318], ["H", 0.6667, 0.6667, 0.3318], ["H", 0.6667, 0.1667, 0.3318], ["H", 0.8333, 0.5, 0.3318], ["H", 0.0, 0.8333, 0.3318], ["H", 1.0, 0.3333, 0.3318], ["Ga", 0.0013, 0.5053, 0.0003], ["Ga", 0.1633, 0.8348, 0.0007], ["Ga", 0.0062, 0.0018, 0.001], ["Ga", 0.1685, 0.3352, 0.0011], ["Ga", 0.3334, 0.6679, 0.0005], ["Ga", 0.334, 0.1721, 0.9997], ["Ga", 0.4998, 0.5013, 0.0001], ["Ga", 0.6653, 0.8312, 0.9992], ["Ga", 0.4941, 0.9956, 0.9977], ["Ga", 0.665, 0.3352, 0.0011], ["Ga", 0.8368, 0.6681, 0.9999], ["Ga", 0.8364, 0.1717, 0.9995], ["N", 0.167, 0.669, 0.0138], ["N", 0.3317, 0.0032, 0.0124], ["N", 0.1691, 0.1718, 0.0144], ["N", 0.3337, 0.5012, 0.0134], ["N", 0.5019, 0.8349, 0.0133], ["N", 0.5022, 0.3382, 0.0142], ["N", 0.6679, 0.6661, 0.0127], ["N", 0.8355, 0.0028, 0.011], ["N", 0.665, 0.163, 0.0117], ["N", 0.8338, 0.501, 0.0141], ["N", 0.9994, 0.8336, 0.0145], ["N", 0.0019, 0.3363, 0.0129], ["Ga", 0.1666, 0.6669, 0.0539], ["Ga", 0.3333, 0.0007, 0.0532], ["Ga", 0.1677, 0.1676, 0.0542], ["Ga", 0.3336, 0.5003, 0.0539], ["Ga", 0.5004, 0.834, 0.0534], ["Ga", 0.5004, 0.3343, 0.0541], ["Ga", 0.667, 0.6662, 0.0534], ["Ga", 0.8335, 0.0003, 0.0531], ["Ga", 0.6658, 0.1653, 0.0531], ["Ga", 0.8335, 0.5006, 0.0539], ["Ga", 1.0, 0.8328, 0.0543], ["Ga", 0.0005, 0.3341, 0.0538], ["N", 0.0, 0.5, 0.0671], ["N", 0.1667, 0.8333, 0.0671], ["N", 0.0, 0.0, 0.0671], ["N", 0.1667, 0.3333, 0.0671], ["N", 0.3333, 0.6667, 0.0671], ["N", 0.3333, 0.1667, 0.0671], ["N", 0.5, 0.5, 0.0671], ["N", 0.6667, 0.8333, 0.0671], ["N", 0.5, 0.0, 0.0671], ["N", 0.6667, 0.3333, 0.0671], ["N", 0.8333, 0.6667, 0.0671], ["N", 0.8333, 0.1667, 0.0671], ["Ga", 0.0, 0.5, 0.1077], ["Ga", 0.1667, 0.8333, 0.1077], ["Ga", 0.0, 0.0, 0.1077], ["Ga", 0.1667, 0.3333, 0.1077], ["Ga", 0.3333, 0.6667, 0.1077], ["Ga", 0.3333, 0.1667, 0.1077], ["Ga", 0.5, 0.5, 0.1077], ["Ga", 0.6667, 0.8333, 0.1077], ["Ga", 0.5, 0.0, 0.1077], ["Ga", 0.6667, 0.3333, 0.1077], ["Ga", 0.8333, 0.6667, 0.1077], ["Ga", 0.8333, 0.1667, 0.1077], ["N", 0.1667, 0.6667, 0.1209], ["N", 0.3333, 1.0, 0.1209], ["N", 0.1667, 0.1667, 0.1209], ["N", 0.3333, 0.5, 0.1209], ["N", 0.5, 0.8333, 0.1209], ["N", 0.5, 0.3333, 0.1209], ["N", 0.6667, 0.6667, 0.1209], ["N", 0.8333, 1.0, 0.1209], ["N", 0.6667, 0.1667, 0.1209], ["N", 0.8333, 0.5, 0.1209], ["N", 0.0, 0.8333, 0.1209], ["N", 1.0, 0.3333, 0.1209], ["Ga", 0.1667, 0.6667, 0.1615], ["Ga", 0.3333, 1.0, 0.1615], ["Ga", 0.1667, 0.1667, 0.1615], ["Ga", 0.3333, 0.5, 0.1615], ["Ga", 0.5, 0.8333, 0.1615], ["Ga", 0.5, 0.3333, 0.1615], ["Ga", 0.6667, 0.6667, 0.1615], ["Ga", 0.8333, 1.0, 0.1615], ["Ga", 0.6667, 0.1667, 0.1615], ["Ga", 0.8333, 0.5, 0.1615], ["Ga", 0.0, 0.8333, 0.1615], ["Ga", 1.0, 0.3333, 0.1615], ["N", 0.0, 0.5, 0.1748], ["N", 0.1667, 0.8333, 0.1748], ["N", 0.0, 0.0, 0.1748], ["N", 0.1667, 0.3333, 0.1748], ["N", 0.3333, 0.6667, 0.1748], ["N", 0.3333, 0.1667, 0.1748], ["N", 0.5, 0.5, 0.1748], ["N", 0.6667, 0.8333, 0.1748], ["N", 0.5, 0.0, 0.1748], ["N", 0.6667, 0.3333, 0.1748], ["N", 0.8333, 0.6667, 0.1748], ["N", 0.8333, 0.1667, 0.1748], ["Ga", 0.0, 0.5, 0.2153], ["Ga", 0.1667, 0.8333, 0.2153], ["Ga", 0.0, 0.0, 0.2153], ["Ga", 0.1667, 0.3333, 0.2153], ["Ga", 0.3333, 0.6667, 0.2153], ["Ga", 0.3333, 0.1667, 0.2153], ["Ga", 0.5, 0.5, 0.2153], ["Ga", 0.6667, 0.8333, 0.2153], ["Ga", 0.5, 0.0, 0.2153], ["Ga", 0.6667, 0.3333, 0.2153], ["Ga", 0.8333, 0.6667, 0.2153], ["Ga", 0.8333, 0.1667, 0.2153], ["N", 0.1667, 0.6667, 0.2286], ["N", 0.3333, 1.0, 0.2286], ["N", 0.1667, 0.1667, 0.2286], ["N", 0.3333, 0.5, 0.2286], ["N", 0.5, 0.8333, 0.2286], ["N", 0.5, 0.3333, 0.2286], ["N", 0.6667, 0.6667, 0.2286], ["N", 0.8333, 1.0, 0.2286], ["N", 0.6667, 0.1667, 0.2286], ["N", 0.8333, 0.5, 0.2286], ["N", 0.0, 0.8333, 0.2286], ["N", 1.0, 0.3333, 0.2286], ["H", 0.3333, 1.0, 0.2497], ["H", 0.1667, 0.1667, 0.2497], ["H", 0.3333, 0.5, 0.2497], ["H", 0.5, 0.8333, 0.2497], ["H", 0.6667, 0.6667, 0.2497], ["H", 0.6667, 0.1667, 0.2497], ["H", 0.8333, 0.5, 0.2497], ["H", 0.0, 0.8333, 0.2497], ["H", 1.0, 0.3333, 0.2497], ["O", 0.345, 0.6942, 0.6166], ["O", 0.4182, 0.1818, 0.7231], ["O", 0.6532, 0.1254, 0.7818], ["O", 0.6971, 0.496, 0.6615], ["O", 0.4058, 0.4142, 0.9091], ["Ge", 0.8107, 0.8097, 0.6315], ["O", 0.6422, 0.5544, 0.7135], ["O", 0.7082, 0.011, 0.661], ["O", 0.3817, 0.2344, 0.9641], ["O", 0.1246, 0.8167, 0.8427], ["O", 0.7528, 0.7746, 0.667], ["Ge", 0.5107, 0.0006, 0.8488], ["O", 0.1481, 0.8026, 0.6189], ["O", 0.009, 0.9862, 0.806], ["Ge", 0.1834, 0.0461, 0.7947], ["O", 0.1289, 0.3824, 0.7459], ["Ge", 0.2659, 0.1398, 0.6536], ["Ge", 0.2857, 0.0267, 0.7115], ["Ge", 0.5724, 0.675, 0.9397], ["O", 0.518, 0.2829, 0.7906], ["Ge", 0.57, 0.3898, 0.6372], ["O", 0.6648, 0.2307, 0.6675], ["O", 0.1821, 0.4413, 0.8558], ["O", 0.1544, 0.7973, 0.9619], ["O", 0.7286, 0.512, 0.7599], ["O", 0.2871, 0.1082, 0.8241], ["O", 0.3164, 0.8932, 0.7228], ["O", 0.9422, 0.1372, 0.7691], ["Ge", 0.6328, 0.2382, 0.8049], ["Tb", 0.4998, 0.789, 0.6524], ["O", 0.3312, 0.3954, 0.7107], ["O", 0.9581, 0.9655, 0.6221], ["Tb", 0.2215, 0.2869, 0.8779], ["Ge", 0.3398, 0.3335, 0.9434], ["O", 0.6675, 0.5872, 0.8139], ["O", 0.0293, 0.871, 0.9175], ["Ge", 0.0705, 0.0293, 0.932], ["O", 0.2181, 0.1879, 0.9208], ["O", 0.6235, 0.2905, 0.6183], ["Ge", 0.5039, 0.7684, 0.8794], ["O", 0.1084, 0.2882, 0.6179], ["O", 0.8196, 0.6684, 0.6184], ["O", 0.5062, 0.4772, 0.6178], ["Ge", 0.0246, 0.2608, 0.937], ["Tb", 0.1532, 0.5843, 0.8883], ["O", 0.9489, 0.0861, 0.9263], ["O", 0.5, 0.8478, 0.7603], ["O", 0.4652, 0.9034, 0.8173], ["O", 0.2258, 0.1921, 0.7724], ["O", 0.3762, 0.001, 0.8675], ["Ge", 0.1161, 0.7517, 0.8091], ["Ge", 0.0641, 0.3751, 0.6421], ["Ge", 0.5684, 0.5157, 0.8896], ["Ge", 0.6451, 0.6014, 0.6784], ["O", 0.1022, 0.3722, 0.9093], ["Ge", 0.5236, 0.5562, 0.8338], ["O", 0.6852, 0.4625, 0.879], ["O", 0.3464, 0.7057, 0.8637], ["O", 0.3275, 0.6687, 0.9628], ["Ge", 0.2262, 0.9939, 0.8534], ["O", 0.5893, 0.6696, 0.8657], ["O", 0.7902, 0.3994, 0.8074], ["Ge", 0.6823, 0.1383, 0.639], ["O", 0.8574, 0.6827, 0.9623], ["O", 0.5627, 0.8686, 0.703], ["O", 0.6208, 0.174, 0.8386], ["Ge", 0.808, 0.3023, 0.6907], ["O", 0.4862, 0.7244, 0.9148], ["O", 0.876, 0.2318, 0.9587], ["O", 0.9575, 0.504, 0.865], ["O", 0.8023, 0.3348, 0.9129], ["Ge", 0.7796, 0.542, 0.7961], ["Ge", 0.2254, 0.5149, 0.8228], ["Ge", 0.9975, 0.7321, 0.9402], ["O", 0.5384, 0.9998, 0.6219], ["O", 0.4079, 0.5885, 0.816], ["Ge", 0.9477, 0.8942, 0.7252], ["O", 0.8329, 0.4399, 0.7121], ["Tb", 0.4733, 0.3483, 0.7517], ["O", 0.1269, 0.0013, 0.7266], ["O", 0.4701, 0.5119, 0.9602], ["O", 0.4492, 0.4161, 0.858], ["Ge", 0.5822, 0.9484, 0.7894], ["O", 0.6675, 0.6277, 0.9174], ["O", 0.8341, 0.2186, 0.619], ["O", 0.0594, 0.5196, 0.6236], ["O", 0.2937, 0.1215, 0.6195], ["O", 0.4798, 0.5767, 0.6704], ["O", 0.8596, 0.8542, 0.757], ["O", 0.3157, 0.6473, 0.7219], ["O", 0.716, 0.9131, 0.7992], ["Ge", 0.7982, 0.5646, 0.7261], ["O", 0.2231, 0.4748, 0.6605], ["Ge", 0.4246, 0.8251, 0.7277], ["O", 0.6643, 0.8127, 0.9616], ["Ge", 0.1145, 0.2729, 0.7731], ["O", 0.1751, 0.2163, 0.6682], ["O", 0.927, 0.7295, 0.7155], ["Ge", 0.3032, 0.4971, 0.7357], ["O", 0.2941, 0.7579, 0.6649], ["O", 0.9465, 0.6834, 0.7959], ["O", 0.4058, 0.4963, 0.7621], ["O", 0.6585, 0.8086, 0.6182], ["O", 0.4519, 0.9636, 0.9607], ["Ge", 0.315, 0.3969, 0.6744], ["Ge", 0.3195, 0.8075, 0.9468], ["O", 0.9508, 0.3287, 0.6708], ["Ge", 0.8777, 0.9712, 0.7835], ["O", 0.1402, 0.3533, 0.805], ["Ge", 0.7394, 0.0075, 0.697], ["O", 0.8715, 0.9724, 0.7055], ["O", 0.1486, 0.0671, 0.8722], ["O", 0.2604, 0.0106, 0.6751], ["O", 0.1714, 0.6276, 0.8083], ["O", 0.1755, 0.3259, 0.9608], ["O", 0.6752, 0.3347, 0.9634], ["O", 0.7739, 0.1627, 0.7132], ["O", 0.2608, 0.7754, 0.9139], ["O", 0.9656, 0.61, 0.9139], ["Ge", 0.8415, 0.4778, 0.8904], ["O", 0.9831, 0.5031, 0.962], ["Ge", 0.8276, 0.3658, 0.9483], ["Ge", 0.2048, 0.7003, 0.6345], ["O", 0.4265, 0.3085, 0.6618], ["O", 0.1988, 0.898, 0.7857], ["O", 0.6037, 0.9454, 0.8705], ["O", 0.0806, 0.0088, 0.9672]]}, "definitions": "The barrier for holes is the channel's valence edge less the insulator's, and that for electrons is the insulator's conduction edge less the channel's. By our own rule, the glass's valence edge passes over one filled level for every 20 anions, which in oxides usually puts it 0.2 to 0.7 eV under the highest, and with nitrogen can put it further. Its conduction edge passes over up to as many empty levels that are spread over fewer than ten atoms.", "run_times": ["r²SCAN and HSE06 on the channel's crystal in our DFT code (4 atoms): 11 s on 16 vCPUs (Intel Xeon).", "melt, quench and vibrations of the glass with PET-MAD, 6 runs (112 atoms): 1,590 to 2,418 s each on 4 vCPUs (AMD EPYC, Intel Xeon).", "r²SCAN relaxation of the glass in our DFT code, 6 runs (112 atoms): 194 to 438 s each on 16 vCPUs (AMD EPYC, Intel Xeon).", "levels of the glass in our DFT code, once with HSE06 and twice with dielectric-dependent PBE0, 6 runs (112 atoms): 429 to 1,255 s each on 16 vCPUs (AMD EPYC, Intel Xeon).", "melt and quench of the insulator on the channel with PET-MAD, 10 runs (295 atoms): 761 to 1,491 s each on 16 vCPUs (AMD EPYC, Intel Xeon).", "r²SCAN relaxation of the stack in our DFT code, 10 runs (385 atoms): 508 to 1,031 s each on 16 vCPUs (AMD EPYC, Intel Xeon)."]}